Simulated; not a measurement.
{"layers_of": "CH2CHCHCH2", "formula": "C4H6", "series": "Only the coverage changes.", "face": "Ru(10-11)", "about": "Part of a network of reactions for the thermal atomic layer deposition of Ru on itself. The slab was cut from the crystal at rev-vdW-DF2's lattice (a = 2.711, c = 4.276 Å), and is 6.5 Å thick, with its lowest 50% of atoms held. In rev-vdW-DF2 its surface energy is 10% above that of the lowest face that was tried, (0001). In rev-vdW-DF2's tests of this slab with Cl, CO and an adatom, a finer k-mesh than the energies' moved an energy of adsorption by up to 0.02 eV (1.0%), a wider cell (where the site was the same) by 0.008 eV (0.4%), and more held layers by 0.09 eV (4.8%), where the percentages are of those energies' mean size.", "method": "Plane-wave PAW DFT in our DFT code. rev-vdW-DF2 made the structures and vibrations, from starts that learned potentials proposed, and r²SCAN+rVV10, optB88-vdW and RPBE are single points on those structures. optB88-vdW is close kin to rev-vdW-DF2, so their agreement shows little. RPBE has no dispersion, so it binds large fragments too weakly, to the slab and to each other. A star marks what is adsorbed. Energies are electronic, with no zero-point energy unless they say so. PET-MAD ran with D3 dispersion. The slab is Ru56, with its lowest 28 atoms held, in a cell of 0.93 nm² by 25 Å, with a dipole correction. Its k-mesh is 2×2 shifted for structures and 3×3 for energies, which are extrapolated from a Gaussian smearing of 0.2 eV. Each energy had a search for lower electronic states. rev-vdW-DF2's also tested for a magnet, and the other methods have spin only where it found one. Each layer is the lowest that was found with every copy whole and touching the slab, and with no atom of the slab over about 1.8 Å from its site. It has to repeat with the cell, so an order that doesn't fit is missed. Copies may not come within bonding distance, of about 1.25 single bonds, except by metal, Si or B atoms, or as bare P. Nothing here tests a layer against breaking up, or against a compound of the film.", "known_errors": ["Against 9 binding energies of H, O and small molecules on Ru, Rh and Ir, derived from measurements, the mean absolute error was 0.33 eV (29% of the mean size) in rev-vdW-DF2, 0.49 (43%) in r²SCAN+rVV10, 0.33 (29%) in optB88-vdW and 0.29 (25%) in RPBE. In rev-vdW-DF2, all of them were too strong. RPBE's error is mostly that of NH₃ and two alkanes, which it binds too weakly or not at all. In rev-vdW-DF2, 7 differences between them of over 0.2 eV (0.61 on average) were 25% off, and 100% had the right sign. So rev-vdW-DF2 missed our pass mark (0.2 eV and 25%, with differences under 50% off and 85% right in sign). Trends between faces are barely tested. No measured case had a halogen, a precursor or a large ligand, or was on Mo or a compound.", "Against the 7 densest layers seen in vacuum on Ru and Rh, the mean absolute error was 0.10 of a layer (17% of the mean size) in rev-vdW-DF2, 0.14 (23%) in r²SCAN+rVV10, 0.10 (17%) in optB88-vdW and 0.08 (14%) in RPBE. Ours end where one more molecule binds by under 30 kT, partly at assumed temperatures, and Cl's and Br's were 56% and 31% too dense in rev-vdW-DF2, though slow sticking may limit the measured ones. Against 2 measured falls of binding with coverage on Ru, the mean absolute error was 0.18 eV (41% of the mean size) in rev-vdW-DF2, 0.15 (34%) in r²SCAN+rVV10, 0.18 (40%) in optB88-vdW and 0.07 (16%) in RPBE. So rev-vdW-DF2 met our pass mark (20% in the layers, and 0.2 eV and 50% in the falls). No measured case was of a large ligand, or on Mo or a compound.", "For 42 random fragments and faces, a search twice as long from another seed differed by 0.010 eV a copy on average over 216 counts (4% of their mean change with coverage), and 0.24 at worst, where no atom of the slab had moved by over 0.8 Å. Where one had, it was 0.037 eV a copy on average over 69 counts (11% of their mean change with coverage), and 0.23 at worst.", "In 54 random cases with no spin in the narrower cells, VASP's r²SCAN+rVV10 gave the changes in a copy's mean energy with coverage within 0.011 eV of this program's on average (2.4% of their mean size), and 0.05 eV at worst."], "search": "At each count the learned potential PET-MAD began 80 to 112 relaxations, of ordered and random arrangements and of changes to the lowest. Another learned potential also ranked the lowest, with short anneals. DFT relaxed up to 5 of each count, and a lower one may exist.", "reaction": "CH2CHCHCH2(g) → CH2CHCHCH2*", "how_to_read": "A further copy's energy is the mean for those added since the row before. Structures have z from the clean slab's highest atom, and leave out H. Distances between copies leave out H.", "clean_face_in_rev-vdW-DF2": {"sides_Å": [[9.76, 0.0], [-4.88, 9.49]], "repeats_of_its_smallest_cell": 7, "work_function_eV": 5.2, "highest_atoms_Å": "Ru 1.23 8.14 -2.28; Ru 1.23 5.43 -2.28; Ru 6.10 6.79 -2.28; Ru 1.23 2.72 -2.28; Ru 6.10 4.07 -2.28; Ru 1.23 0.01 -2.28; Ru 6.10 1.36 -2.28; Ru 3.48 6.78 -1.94; Ru 3.48 4.07 -1.94; Ru -1.40 5.43 -1.94; Ru 3.48 1.36 -1.94; Ru -1.40 2.72 -1.94; Ru -1.40 8.14 -1.94; Ru 8.35 0.00 -1.94; Ru 0.13 6.78 -0.28; Ru 0.13 4.07 -0.28; Ru 5.01 5.43 -0.28; Ru 0.13 1.36 -0.29; Ru 5.01 2.72 -0.28; Ru 5.01 8.14 -0.29; Ru 5.01 0.01 -0.28; Ru 2.35 8.14 0.00; Ru 2.35 5.43 0.00; Ru -2.53 6.78 0.00; Ru 2.35 2.72 0.00; Ru 7.22 4.07 0.00; Ru 2.35 0.01 0.00; Ru 7.22 1.36 0.00"}, "layers": [{"copies": 1, "per_nm²": 1.1, "each_further_copy_eV": {"rev-vdW-DF2": -2.75, "r²SCAN+rVV10": -3.19, "optB88-vdW": -2.52, "RPBE": -1.27, "range": "1.92 eV, 79% of their mean size (0.67 eV without RPBE)", "signs": "agree"}, "in_rev-vdW-DF2": {"copies_by_their_bonds": {"C to 2 Ru (×4); H to 1 Ru": 1}, "bonds_to_the_slab_Å": {"C–Ru": "2.10 to 2.50", "H–Ru": "1.95"}, "mean_bader_charge_e": -0.51, "work_function_eV": 4.36, "largest_move_of_a_slab_atom_Å": 0.12, "structure_Å": "C 7.62 0.23 1.93; C 8.47 1.40 1.75; C 7.92 2.73 2.00; C 8.65 3.95 1.74"}}, {"copies": 2, "per_nm²": 2.2, "each_further_copy_eV": {"rev-vdW-DF2": -2.54, "r²SCAN+rVV10": -2.95, "optB88-vdW": -2.33, "RPBE": -0.97, "range": "1.98 eV, 90% of their mean size (0.62 eV without RPBE)", "signs": "agree"}, "mean_of_all_copies_eV": {"rev-vdW-DF2": -2.65, "r²SCAN+rVV10": -3.07, "optB88-vdW": -2.42, "RPBE": -1.12}, "in_rev-vdW-DF2": {"copies_by_their_bonds": {"C to 2 Ru (×4); H to 1 Ru": 1, "C to 1 Ru; C to 2 Ru (×3); H to 1 Ru": 1}, "bonds_to_the_slab_Å": {"C–Ru": "2.10 to 2.53", "H–Ru": "1.96 to 1.97"}, "to_the_nearest_other_copy_Å": "3.92", "mean_bader_charge_e": -0.57, "work_function_eV": 3.84, "largest_move_of_a_slab_atom_Å": 0.13, "structure_Å": "C -2.07 7.92 1.95; C -1.25 6.73 1.78; C -1.83 5.42 2.02; C -1.12 4.18 1.76; C 2.80 4.30 1.96; C 3.63 5.49 1.78; C 3.05 6.80 2.01; C 3.77 8.03 1.75"}}, {"copies": 3, "per_nm²": 3.2, "each_further_copy_eV": {"rev-vdW-DF2": -2.09, "r²SCAN+rVV10": -2.38, "optB88-vdW": -1.99, "RPBE": -0.34, "range": "2.04 eV, 120% of their mean size (0.39 eV without RPBE)", "signs": "agree"}, "mean_of_all_copies_eV": {"rev-vdW-DF2": -2.46, "r²SCAN+rVV10": -2.84, "optB88-vdW": -2.28, "RPBE": -0.86}, "in_rev-vdW-DF2": {"copies_by_their_bonds": {"C to 1 Ru (×3); C to 2 Ru": 1, "C to 1 Ru (×2); C to 2 Ru (×2); H to 1 Ru": 1, "C to 2 Ru (×4); H to 1 Ru": 1}, "bonds_to_the_slab_Å": {"C–Ru": "2.10 to 2.49", "H–Ru": "1.97 to 1.99"}, "to_the_nearest_other_copy_Å": "3.33 to 3.38", "mean_bader_charge_e": -0.59, "work_function_eV": 3.73, "largest_move_of_a_slab_atom_Å": 0.14, "structure_Å": "C 0.34 6.69 1.92; C -0.98 6.17 1.68; C -1.26 4.73 1.81; C -2.57 4.27 2.21; C 4.93 7.97 1.87; C 3.49 8.23 2.01; C 2.98 9.59 2.05; C 3.79 10.76 1.74; C 2.82 3.92 1.92; C 3.66 2.73 1.77; C 3.05 1.44 2.01; C 3.76 0.19 1.75"}}, {"copies": 4, "per_nm²": 4.3, "each_further_copy_eV": {"rev-vdW-DF2": 0.14, "r²SCAN+rVV10": -0.06, "optB88-vdW": 0.17, "RPBE": 1.88, "range": "1.94 eV, 345% of their mean size (0.23 eV without RPBE)", "signs": "differ"}, "mean_of_all_copies_eV": {"rev-vdW-DF2": -1.81, "r²SCAN+rVV10": -2.15, "optB88-vdW": -1.67, "RPBE": -0.18}, "in_rev-vdW-DF2": {"copies_by_their_bonds": {"C to 1 Ru (×3); C to 2 Ru": 2, "C to 1 Ru (×3); C to 2 Ru; H to 1 Ru": 1, "C to 1 Ru; C to 2 Ru; H to 1 Ru": 1}, "bonds_to_the_slab_Å": {"C–Ru": "2.14 to 2.44", "H–Ru": "1.98 to 2.00"}, "to_the_nearest_other_copy_Å": "2.89 to 3.21", "mean_bader_charge_e": -0.49, "work_function_eV": 3.86, "largest_move_of_a_slab_atom_Å": 0.18, "structure_Å": "C -1.11 1.45 1.81; C -2.34 2.09 2.15; C -2.48 3.54 2.18; C -1.36 4.38 1.92; C 5.78 6.51 1.65; C 5.25 7.88 1.80; C 6.17 8.96 2.10; C 7.55 8.75 2.20; C 1.10 6.05 1.70; C 2.14 6.98 2.09; C 1.95 8.38 2.12; C 0.65 8.99 1.84; C 2.16 2.04 4.28; C 1.92 2.97 3.35; C 2.80 3.38 2.25; C 3.87 2.56 1.77"}}], "denser_layers": "With 5 copies PET-MAD's relaxations left no such layer: two copies came within bonding distance (17 starts); a copy rose out of contact with the slab (15 starts). DFT didn't try that count. So the last row is where the search ended, and a real layer may saturate before or after it.", "whether_the_methods_agree_on_further_copies": {"margin_eV": 0.05, "on_each_member's_sign": {"agree": 3, "disagree": 1}, "on_each_pair's_order": {"agree": 6, "disagree": 0}}, "run_times": ["a search for a fragment's layers with the learned potential PET-MAD (126 atoms): 1,544 s on 16 vCPUs (AMD EPYC).", "anneals by molecular dynamics, and relaxations with a learned potential, and not DFT, 4 runs (66 to 96 atoms): 83 to 110 s each on one shared H100.", "relaxations with a learned potential, and not DFT, 4 runs (66 to 96 atoms): 1 to 2 s each on one shared H100.", "rev-vdW-DF2 relaxation of a slab in our DFT code, 19 runs (56 to 96 atoms): 27 to 377 s each on 16 vCPUs (AMD EPYC, Intel Xeon).", "rev-vdW-DF2 single point on a slab in our DFT code, with a search for lower electronic states, 6 runs (56 to 96 atoms): 19 to 386 s each on 16 vCPUs (AMD EPYC).", "r²SCAN+rVV10 single point on a slab in our DFT code, with a search for lower electronic states, 5 runs (56 to 96 atoms): 107 to 262 s each on 16 vCPUs (AMD EPYC, Intel Xeon).", "optB88-vdW single point on a slab in our DFT code, with a search for lower electronic states, 5 runs (56 to 96 atoms): 38 to 148 s each on 16 vCPUs (AMD EPYC, Intel Xeon).", "RPBE single point on a slab in our DFT code, with a search for lower electronic states, 5 runs (56 to 96 atoms): 29 to 124 s each on 16 vCPUs (AMD EPYC, Intel Xeon)."]}